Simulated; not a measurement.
{"formula": "Sc2Rh3In2", "space_group": "R-3m", "property": "optical response and colour of a metal", "method": {"name": "r²SCAN", "program": "dft", "known_error": "In our tests on 21 metals, its reflectance near 633 nm missed the measured one by 4 percentage points in the median, but by 19 to 28 in copper, TiN and AuAl₂, and in an earlier test by 38 in VN."}, "notes": ["The spectrum is that of independent particles, without local fields or spin–orbit coupling. The free electrons' damping isn't calculated, but taken as 0.1 eV. The transitions between bands are smeared by 0.1 eV, and their lifetimes, which would smooth peaks and dips, are left out.", "A reflectance is a flat surface's at normal incidence, and the colour is that of its mirror reflection in daylight. They and ε are means over polarisations. The film is free-standing and has that mean ε, and the sunlight is AM1.5G. The sphere is far smaller than the wavelength, and a value for a range is a mean over photon energy. The dip is the lowest clear local minimum from 390 to 750 nm, and its place is only rough.", "The lowest plasmon is taken as the first energy at which ε₁ rises through zero with an ε₂ under 2, or under 5 if that zero is sharp. The strongest peak of energy loss can lie far higher. Over 8 eV ε₁ often grazes zero, so the plasmon can be many eV wide, and another zero could have counted. Its energy hasn't been tested against measurement."], "structure": {"cell": {"a": 4.515, "c": 21.713}, "sites": [["Sc", "6c", 0, 0, 0.3803], ["Rh", "3a", 0, 0, 0], ["Rh", "6c", 0, 0, 0.255], ["In", "6c", 0, 0, 0.1283]], "relaxed_in": "r²SCAN", "starting_structure": "a calculated one from the Alexandria database"}, "values": {"unscreened_plasma_energy_of_free_electrons_eV": 4.25, "least_unscreened_plasma_energy_over_polarisations_eV": 4.15, "polarisation_of_plasmon_and_onset": "none, as they are those of the mean ε", "lowest_plasmon_eV": 12.39, "interband_onset_eV": null, "reflectance_percent": {"450 nm": 42, "550 nm": 50, "633 nm": 48, "650 nm": 48}, "permittivity_at_633_nm": {"ε1": 1.7, "ε2": 15}, "dip_in_reflectance": {"wavelength_nm": 400, "reflectance_percent": 36}, "interband_ε2": {"0.5 eV": 40, "0.75 eV": 35, "1 eV": 34, "1.25 eV": 21, "1.5 eV": 20, "2 eV": 15, "3 eV": 9.4, "5 eV": 9.9}, "colour_CIELAB": {"L*": 76, "a*": -5, "b*": 7, "C*": 8}, "sunlight_absorbed_by_an_opaque_piece_percent": 45, "daylight_through_a_10_nm_film_percent": 29, "width_of_hyperbolic_range_eV": 0.0, "absorption_of_a_small_sphere_in_water_um2_per_um3": {"400 to 700 nm": 18, "700 to 1350 nm": 6.6}, "mean_interband_ε2_from_800_to_2500_nm": 29}, "ground_state": {"method": "r²SCAN", "program": "dft", "energy_above_hull_meV_per_atom": 67, "magnetic_order": "none"}, "notes_on_the_results": {"notes": ["The free electrons' plasma energy is 4.25 eV (4.1 across c and 4.4 along c). The mean ε₁ first rises through zero at 1.82 eV, but with an ε₂ of 15 that is too damped to count as a plasmon. The lowest zero that is sharp, or has little loss, is the plasmon at 12.39 eV.", "Up to 8 eV, the mean ε₂ of the transitions between bands has a local peak of 16 at 4.2 eV. It is already over 1 at 0.3 eV, the lowest energy that is looked at, so no onset is given. A clear window, in which it stays under 1 just above the plasmon, is looked for only where the plasmon lies under 5 eV.", "At 633 nm, by axis, ε is 4.1 + 14i across c and −3.2 + 17i along c. Depending on the polarisation, it reflects 44% across c and 55% along c, a contrast of 11 points.", "Between 0.5 and 5 eV, a small sphere of it in water absorbs with its most prominent peak at 2.96 eV, where its cross-section for each volume is 25 μm² per μm³ and ε is −0.02 + 9.2i for the polarisation that absorbs most. By 5 eV that cross-section has risen further, to 53. The sphere's plasmon needs ε₁ near −3.5 and a small ε₂.", "From 1.44 eV to 2.96 eV, ε₁ is negative for one polarisation and positive for another. But to count as hyperbolic it has to be larger in size than ε₂ in both, and no such range is 0.05 eV wide. Within that stretch it comes nearest at 2.63 eV, where ε is 2.9 + 12i across c and −2.2 + 9.2i along c."]}, "run_times": {"this_property": ["r²SCAN single point with independent-particle optics (7 atoms, 500 k-points, 114 bands, k·p interpolation between the k-points): 61 s on 4 vCPUs (AMD EPYC)."]}}